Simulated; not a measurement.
{"formula": "CsLaCoO4", "space_group": "P2_1/m", "property": "relaxed structure and formation energy", "method": {"name": "r²SCAN+U (U = 2.3 eV on Co)", "program": "dft", "known_error": "On oxides and halides with a U in our tests, it missed measured formation enthalpies by 0.03 eV per atom and volumes by 1% on average. Its competing phases and elements may have used any of our builds. Put on one zero, their energies agreed within 0.13 meV per atom in nine of ten, but about one magnetic run in fifty ended in another state."}, "notes": ["The hull is built from a list of measured and predicted phases of these elements, in the same method. Most of those were relaxed by a learned potential and then loosely by DFT, which in a few left the potential's cell as it was.", "The energies of the metals with a U, and of O₂, F₂ and Cl₂, each have a shift that is fitted to measured formation enthalpies.", "A label such as O1 counts that element's sites, in the structure's order.", "The formation energy is relative to bcc Cs, double hcp La, Co's fitted energy and O₂'s fitted energy.", "Our list of phases has no other structure of this formula, so none was compared.", "Its gap is called direct or indirect in the zone of the magnetic cell, which is twice as large as the crystal's primitive cell and folds its bands.", "In our tests on oxides, the gap in r²SCAN with a U missed measured ones by 0.5 eV on average, and was about as often too wide as too narrow.", "r²SCAN+U can choose the wrong magnetic order, or give one to a crystal that really has none."], "structure": {"cell": {"a": 5.893, "b": 5.813, "c": 8.088, "beta": 92.21}, "sites": [["Cs", "2e", 0.2522, 0.25, 0.396], ["La", "2e", 0.7129, 0.25, 0.9625], ["Co", "2e", 0.2064, 0.25, 0.8328], ["O", "2e", 0.1141, 0.25, 0.0423], ["O", "2e", 0.9473, 0.25, 0.7153], ["O", "4f", 0.4012, 0.012, 0.8233]], "relaxed_in": "r²SCAN+U (U = 2.3 eV on Co)", "before_relaxation": {"source": "a calculated one from the Alexandria database", "space_group": "P2_1/m", "cell": {"a": 5.887, "b": 5.482, "c": 8.519, "beta": 92.11}, "sites": [["Cs", "2e", 0.2451, 0.25, 0.3839], ["La", "2e", 0.7347, 0.25, 0.9668], ["Co", "2e", 0.2196, 0.25, 0.8115], ["O", "2e", 0.1268, 0.25, 0.0282], ["O", "2e", 0.9528, 0.25, 0.7169], ["O", "4f", 0.4211, 0.012, 0.8217]]}}, "values": {"formation_energy_eV_per_atom": -2.123, "energy_above_hull_meV_per_atom": 79, "band_gap_eV": 1.77, "gap_is_direct": false, "least_direct_gap_eV": 1.79, "density_g_per_cm3": 4.74, "volume_Å3_per_atom": 19.77, "magnetic_order": "antiferromagnetic", "kind_of_order_is_decided_in_this_method": true, "net_moment_μB_per_formula_unit": 0.0, "dimensions_of_bonding": 3, "is_polar": false, "nearest_neighbours_Å": {"Co–O": 1.77, "La–O": 2.42, "Cs–O": 2.94}, "neighbours": {"Cs": "8 O (6 at 2.94 to 3.25 and 2 at 3.79 Å) and 1 Co at 3.55 Å [2 more O at 4.45 Å]", "La": "8 O (6 at 2.42 to 2.53 and 2 at 3.08 Å) [1 more O at 3.61 Å]", "Co": "4 O (1 at 1.77 and 3 at 1.80 Å) [CoO₄ tetrahedron, angles 100 to 121°]", "O1": "1 Co at 1.80 Å, 3 La (1 at 2.43 and 2 at 3.08 Å) and 1 Cs at 2.94 Å", "O2": "1 Co at 1.77 Å, 1 La at 2.47 Å and 3 Cs (1 at 3.20 and 2 at 3.25 Å)", "O3": "1 Co at 1.80 Å, 2 La at 2.42 and 2.53 Å and 2 Cs at 3.15 and 3.79 Å"}, "shortest_distances_of_other_pairs_Å": {"La–Co": 3.13, "La–La": 3.9}, "lowest_mixture_of_other_formulas": [{"formula": "Cs2CoO3", "space_group": "Cmce", "share_of_atoms": 0.429, "formation_energy_eV_per_atom": -1.397, "structure_is_from": "the Materials Project"}, {"formula": "LaCoO3", "space_group": "R-3c", "share_of_atoms": 0.357, "formation_energy_eV_per_atom": -2.546, "structure_is_from": "the Materials Project"}, {"formula": "La2O2(O2)", "space_group": "C2/m", "share_of_atoms": 0.214, "formation_energy_eV_per_atom": -3.24, "structure_is_by_analogy": true}], "energy_above_that_mixture_meV_per_atom": 79}, "notes_on_the_results": {"notes": ["DFT reaches this structure both by itself and after a learned potential has taken the relaxation's first steps. No distortion of lower symmetry was looked for, except any that an order of spins or orbitals brings, so the crystal may be unstable against one.", "Through its 8 O, La shares edges with 4 La and 4 Co, and corners with 2 La. Through its 4 O, Co shares edges with 4 La. That count leaves out Cs.", "Occupations of the d shells' natural orbitals, out of 1 for each spin, with U = 2.3 eV on Co: Co, majority 1.00 × 2, 0.99 × 3 and minority 0.45 × 2, 0.42, 0.31 × 2."]}, "run_times": {"relaxation_and_ground_state": ["The learned potential PET-OMat, first guess at the structure, which DFT may not use (14 atoms): 8 s on 4 vCPUs (AMD EPYC).", "r²SCAN+U single point, 8 runs (14 atoms): from 13 s (36 k-points, light settings) to 34 s (36 k-points, spin-polarised, light settings) on 4 vCPUs (Intel Xeon), summing to 3.3 min.", "r²SCAN+U single point, 11 runs (spin-polarised): from 8 s (28 atoms, 16 k-points, light settings) to 48 s (28 atoms, 75 k-points) on 16 vCPUs, summing to 3.5 min.", "r²SCAN+U relaxation, 2 runs (14 atoms, spin-polarised): 14 s (24 k-points, 6 steps) and 17 s (36 k-points, 7 steps) on 16 vCPUs (Intel Xeon).", "r²SCAN+U single point with band energies, 2 runs (28 atoms, 75 k-points, spin-polarised): 96 s (bands at 53 k-points) and 1.9 min (bands at 80 k-points) on 16 vCPUs (Intel Xeon).", "Together these used 2.2 vCPU-hours."]}}